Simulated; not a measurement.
{"material": "AlN with Be on 16.7% of the cation sites and Ge on 16.7% of the cation sites, stress-free", "series": ["AlN with 8 Be on cation sites and 8 X on cation sites, in a cell of 48 formula units, stress-free: the element X changes", "AlN with n Be on cation sites and n Ge on cation sites, in a cell of 48 formula units, stress-free: the number n changes", "AlN with 8 X on cation sites and 8 Ge on cation sites, in a cell of 48 formula units, stress-free: the element X changes"], "method": "Plane-wave PAW DFT in our DFT code, with static nuclei, in a neutral periodic cell of 48 formula units, Al32Be8Ge8N48. Structures were searched with the learned potential PET-MAD, which also proposed the steps, and relaxed on r²SCAN+rVV10's forces at the k-point (¼, ¼, ¼). Values in r²SCAN, PBEsol and LDA are each relaxed again in that functional, on its own lattice, and HSE06's are single points on the r²SCAN+rVV10 structures. Energies, gaps and charges are taken on four k-points that include Γ, after a search for lower electronic states, which also tries spin in the main method, and in the others if the gap is narrow. A gap is between the last filled and the first empty level there, a defect's included. The smooth cutoff is centred at 570 eV, or 510 eV in HSE06. The cell's size and c/a are free, and it keeps its hexagonal shape. The cations are in one fixed quasi-random arrangement. Coordinations are Hoppe's effective ones, with their weighted bond lengths. The dopants' and vacancies' sites aren't searched again in the reversed state, so it can differ in energy. Uniform reversal is a climbing elastic band on which the columns of atoms along c are held in step. The atoms are otherwise free. A barrier is its top over the starting state. That top wasn't tested for a second unstable direction, so a lower way may lie beside it. The polarisation is half the charge that a reversal moves along c, by Berry phases. Those phases, and the images' and the reversed state's energies, are at (¼, ¼, ¼). The steepest slope is the field along c at which the band's own path would run downhill throughout. Nothing is relaxed in a field, so it only estimates the intrinsic coercive field. Real films switch by nuclei and moving walls, at lower fields. The free path holds no atoms, and its barrier depends on the cell's size. It was searched with PET-MAD, on which its way between the saddles rests. The other methods have only the saddle that is highest in the main one.", "known_errors": ["The checks against measurements give mean differences, for r²SCAN+rVV10 unless another method is named. Our marks were set beforehand. A value's is in brackets, and changes between compositions or stresses have to be within 50% of their size, with 80% going the right way.", "The polarisation, against the remanent one of AlScN, AlBN, AlYN, AlGdN, GaScN and ZnMgO films: 7% off on 15 values (mark 10%); the changes are 37% off; 6 of 6 go the right way. This met our marks.", "The steepest slope of a uniform reversal's energy against its polarisation, in stress-free cells, against alloy films' coercive fields: 4.0 times as large on 9 values (mark 50%). This missed our marks. In clamped AlScN it's 6 times. Films switch by nuclei and moving walls.", "That slope's relative changes, against those of coercive fields: the changes are 39% off; 12 of 14 go the right way. This met our marks.", "Barriers have no measured values. Other dopants weren't checked, nor the effects of vacancies.", "VASP's r²SCAN+rVV10 differs by 1% on 6 barriers (of 228 meV per formula unit on average).", "In undoped crystals, on 24 barriers (of 409 meV per formula unit on average), the differences from the RPA are 3% for r²SCAN+rVV10, 4% for r²SCAN, 8% for PBEsol, 4% for LDA and 2% for HSE06.", "The free path is searched twice, the second time harder, and the lower sound one is kept. ", "Our DFT code warns that the Berry phases' mesh is coarse, but 2×2×4 k-points changed 7 polarisations by 0.2% at most.", "Another quasi-random arrangement of the dopants changed 12 uniform barriers by 4% on average, and 19 meV per formula unit at most."], "starting_state": {"r²SCAN+rVV10": {"a_A": 3.066, "c_A": 4.935, "c_over_a": 1.61, "mean_u": 0.3798, "least_and_most_buckling_of_a_column_A": [0.55, 0.72], "volume_per_cation_site_A3": 20.09, "by_element": {"Al": {"coordination": 4.0, "bond_A": 1.88, "bader_charge_e": 2.5}, "Be": {"coordination": 3.8, "bond_A": 1.802, "bader_charge_e": 1.73}, "Ge": {"coordination": 3.9, "bond_A": 1.863, "bader_charge_e": 2.08}, "N": {"coordination": 3.9, "bond_A": 1.866, "bader_charge_e": -2.3}}}, "gap_eV": {"r²SCAN+rVV10": 3.45, "HSE06": 4.33}}, "uniform_reversal": {"by the layered hexagonal structure": {"motion": "Each buckled layer flattens, and buckles the other way.", "polarisation_uC_per_cm2": {"r²SCAN+rVV10": 140.5, "r²SCAN": 140.1, "PBEsol": 139.6, "LDA": 142.0}, "steepest_slope_as_a_field_there_and_back_MV_per_cm": {"r²SCAN+rVV10": [34.8, 34.8], "r²SCAN": [36.0, 35.4], "PBEsol": [31.2, 31.2], "LDA": [32.0, 32.0]}, "r²SCAN+rVV10": {"anions'_mean_travel_against_the_cations_A": 1.186, "effective_charge_of_an_anion_over_that_travel_e": -2.97, "images": {"charge_switched_uC_per_cm2": [0.0, 8.0, 19.8, 37.4, 63.3, 98.8, 139.7, 180.5, 216.3, 242.7, 260.8, 273.0, 281.0], "largest_force_left_eV_per_A": 0.04}}, "top": {"r²SCAN+rVV10": {"a_A": 3.215, "c_A": 4.292, "c_over_a": 1.335, "mean_u": 0.4994, "least_and_most_buckling_of_a_column_A": [-0.01, 0.01], "volume_per_cation_site_A3": 19.21, "by_element": {"Al": {"coordination": 4.3, "bond_A": 1.919, "bader_charge_e": 2.52}, "Be": {"coordination": 3.1, "bond_A": 1.78, "bader_charge_e": 1.75}, "Ge": {"coordination": 4.1, "bond_A": 1.89, "bader_charge_e": 2.15}, "N": {"coordination": 4.1, "bond_A": 1.894, "bader_charge_e": -2.33}}}, "gap_eV": {"r²SCAN+rVV10": 2.24, "HSE06": 3.07}}}}, "r²SCAN+rVV10_structure_at_the_top_by_the_layered_hexagonal_structure": {"cell_A": [[9.644, 0.0, 0.0], [0.0, 11.136, 0.0], [0.0, 0.0, 8.583]], "fractional_positions": {"Al": "0.9925 0.9951 0.9695; 0.1722 0.2464 0.9699; 0.0063 0.1684 0.2193; 0.0003 0.9973 0.4706; 0.1745 0.2444 0.4715; 0.0072 0.1641 0.7213; 0.1723 0.4106 0.7201; 0.9981 0.6666 0.2210; 0.1726 0.9218 0.2106; 0.0066 0.4990 0.4750; 0.9962 0.6680 0.7198; 0.1759 0.9274 0.7297; 0.3343 0.1630 0.2245; 0.4936 0.4131 0.2181; 0.4932 0.2464 0.4821; 0.3351 0.4988 0.9527; 0.5012 0.7604 0.9534; 0.4957 0.9244 0.2116; 0.4970 0.7579 0.4873; 0.4945 0.9271 0.7270; 0.8334 0.2440 0.9619; 0.6629 0.1640 0.2223; 0.6616 0.9986 0.4712; 0.8341 0.2454 0.4784; 0.6621 0.1647 0.7171; 0.8308 0.4147 0.7142; 0.6644 0.5006 0.9538; 0.8283 0.9178 0.2117; 0.6601 0.5004 0.4865; 0.8296 0.7537 0.4780; 0.6628 0.6674 0.7251; 0.8280 0.9175 0.7281", "Be": "0.1698 0.4107 0.2208; 0.3537 0.0119 0.9574; 0.3397 0.0040 0.4825; 0.3299 0.1635 0.7162; 0.4992 0.4136 0.7225; 0.3414 0.6644 0.7272; 0.6624 0.9946 0.9673; 0.8221 0.7586 0.9609", "Ge": "0.0036 0.4986 0.9653; 0.1666 0.7507 0.9559; 0.1702 0.7555 0.4845; 0.4975 0.2463 0.9578; 0.3314 0.6616 0.2143; 0.3348 0.4993 0.4884; 0.8355 0.4155 0.2268; 0.6677 0.6678 0.2138", "N": "0.0003 0.9988 0.2172; 0.1668 0.2609 0.2195; 0.0021 0.1661 0.4687; 0.1712 0.4164 0.4886; 0.9991 0.9976 0.7222; 0.1752 0.2442 0.7210; 0.0013 0.1647 0.9712; 0.1666 0.4178 0.9516; 0.0053 0.4957 0.2197; 0.1666 0.7492 0.2194; 0.0060 0.6674 0.4704; 0.1738 0.9175 0.4746; 0.9975 0.5001 0.7200; 0.1757 0.7437 0.7208; 0.9954 0.6672 0.9697; 0.1620 0.9110 0.9650; 0.3318 0.9992 0.2051; 0.5029 0.2502 0.2188; 0.3345 0.1580 0.4572; 0.4959 0.4179 0.4565; 0.3343 0.0139 0.7335; 0.4945 0.2577 0.7211; 0.3373 0.1665 0.9838; 0.5003 0.4163 0.9825; 0.3213 0.4968 0.2198; 0.4997 0.7475 0.2170; 0.3320 0.6660 0.4570; 0.4885 0.9194 0.4712; 0.3443 0.5058 0.7204; 0.4904 0.7480 0.7234; 0.3321 0.6674 0.9815; 0.5060 0.9242 0.9668; 0.6652 0.0002 0.2338; 0.8329 0.2518 0.2186; 0.6654 0.1712 0.4733; 0.8340 0.4185 0.4695; 0.6655 0.0003 0.7052; 0.8359 0.2494 0.7209; 0.6653 0.1614 0.9659; 0.8358 0.4173 0.9710; 0.6694 0.5006 0.2189; 0.8313 0.7469 0.2318; 0.6602 0.6661 0.4702; 0.8345 0.9171 0.4682; 0.6600 0.4955 0.7207; 0.8307 0.7483 0.7084; 0.6705 0.6694 0.9682; 0.8226 0.9111 0.9706"}}, "run_times": ["one route's r²SCAN+rVV10 relaxations and elastic bands in our DFT code, with starts and steps from PET-MAD (96 atoms): 671 s on 8 vCPUs (AMD EPYC 9755).", "a search for paths with PET-MAD, and its r²SCAN+rVV10 saddles in our DFT code, 2 runs (96 atoms): 3,170 to 5,970 s each on 16 vCPUs (Intel Xeon 6975P-C).", "r²SCAN+rVV10 single points in our DFT code, with a search for lower electronic states and Bader charges (96 atoms): 495 s on 8 vCPUs (AMD EPYC 9755).", "the phases, bands and saddle relaxed again in r²SCAN, in our DFT code, with steps from PET-MAD (96 atoms): 398 s on 8 vCPUs (AMD EPYC 9755).", "r²SCAN single points in our DFT code, with a search for lower electronic states (96 atoms): 113 s on 8 vCPUs (AMD EPYC 9755).", "the phases, bands and saddle relaxed again in PBEsol, in our DFT code, with steps from PET-MAD (96 atoms): 455 s on 8 vCPUs (AMD EPYC 9755).", "PBEsol single points in our DFT code, with a search for lower electronic states (96 atoms): 54 s on 8 vCPUs (AMD EPYC 9755).", "the phases, bands and saddle relaxed again in LDA, in our DFT code, with steps from PET-MAD (96 atoms): 347 s on 8 vCPUs (AMD EPYC 9755).", "LDA single points in our DFT code, with a search for lower electronic states (96 atoms): 49 s on 8 vCPUs (AMD EPYC 9755).", "HSE06 single points in our DFT code, with a search for lower electronic states (96 atoms): 32 s on one H100.", "r²SCAN+rVV10 single points in our DFT code, with a search for lower electronic states and Berry phases (96 atoms): 164 s on 8 vCPUs (AMD EPYC 9755).", "r²SCAN single points in our DFT code, with a search for lower electronic states and Berry phases (96 atoms): 129 s on 8 vCPUs (AMD EPYC 9755).", "PBEsol single points in our DFT code, with a search for lower electronic states and Berry phases (96 atoms): 81 s on 8 vCPUs (AMD EPYC 9755).", "LDA single points in our DFT code, with a search for lower electronic states and Berry phases (96 atoms): 102 s on 8 vCPUs (AMD EPYC 9755)."]}